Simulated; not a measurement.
{"formula": "B13C2", "space_group": "R-3m", "property": "optical response and colour of a metal", "method": {"name": "r²SCAN", "program": "dft", "known_error": "In our tests on 21 metals, its reflectance near 633 nm missed the measured one by 4 percentage points in the median, but by 19 to 28 in copper, TiN and AuAl₂, and in an earlier test by 38 in VN."}, "notes": ["The spectrum is that of independent particles, without local fields or spin–orbit coupling. The free electrons' damping isn't calculated, but taken as 0.1 eV. The transitions between bands are smeared by 0.1 eV, and their lifetimes, which would smooth peaks and dips, are left out.", "A reflectance is a flat surface's at normal incidence, and the colour is that of its mirror reflection in daylight. They and ε are means over polarisations. The film is free-standing and has that mean ε, and the sunlight is AM1.5G. The sphere is far smaller than the wavelength, and a value for a range is a mean over photon energy. The dip is the lowest clear local minimum from 390 to 750 nm, and its place is only rough.", "The lowest plasmon is taken as the first energy at which ε₁ rises through zero with an ε₂ under 2, or under 5 if that zero is sharp. The strongest peak of energy loss can lie far higher."], "values": {"unscreened_plasma_energy_of_free_electrons_eV": 3.23, "least_unscreened_plasma_energy_over_polarisations_eV": 2.68, "polarisation_of_plasmon_and_onset": "along c", "lowest_plasmon_eV": 2.06, "interband_onset_eV": null, "width_of_clear_window_above_plasmon_eV": 2.23, "reflectance_percent": {"450 nm": 14, "550 nm": 9, "633 nm": 18, "650 nm": 20}, "permittivity_at_633_nm": {"ε1": 1.6, "ε2": 1.5}, "dip_in_reflectance": {"wavelength_nm": 570, "reflectance_percent": 8}, "interband_ε2": {"0.5 eV": 36, "0.75 eV": 10, "1 eV": 3.7, "1.25 eV": 3.0, "1.5 eV": 2.7, "2 eV": 1.2, "3 eV": 0.12, "5 eV": 4.6}, "colour_CIELAB": {"L*": 39, "a*": 14, "b*": -8, "C*": 16}, "sunlight_absorbed_by_an_opaque_piece_percent": 65, "daylight_through_a_10_nm_film_percent": 90, "width_of_hyperbolic_range_eV": 0.05, "absorption_of_a_small_sphere_in_water_um2_per_um3": {"400 to 700 nm": 6.3, "700 to 1350 nm": 22}, "mean_interband_ε2_from_800_to_2500_nm": 8.2}, "structure": {"cell": {"a": 5.646, "c": 12.092}, "sites": [["B", "3a", 0, 0, 0], ["B", "18h", 0.1054, 0.8946, 0.3869], ["B", "18h", 0.1616, 0.8384, 0.1418], ["C", "6c", 0, 0, 0.1189]], "relaxed_in": "r²SCAN", "starting_structure": "a calculated one from the Materials Project"}, "ground_state": {"method": "r²SCAN", "program": "dft", "energy_above_hull_meV_per_atom": 0, "magnetic_order": "none"}, "notes_on_the_results": {"notes": ["The free electrons' plasma energy is 3.23 eV (2.7 across c and 4.1 along c). The plasmon is given for light polarised along c, where the crystal conducts best. With the transitions between bands, the lowest plasmon lies at 2.06 eV, where that polarisation's ε₁ rises through zero and ε₂, with the free electrons' part, is 0.97. By axis, the lowest plasmons are: none under 8 eV (a zero at 1.17 eV is too damped) across c and 2.06 eV along c.", "Up to 8 eV, the mean ε₂ of the transitions between bands has a local peak of 11 at 6.8 eV. For light polarised along c, the ε₂ of the transitions between bands is already over 1 at 0.3 eV, the lowest energy that is looked at, so no onset is given. But it falls under 1 higher up. Counting only energies below 5 eV, it stays there longest from 1.99 eV, and that stretch ends at 4.29 eV. It stays under 1 from the plasmon up to 4.29 eV, which is a clear window of 2.23 eV.", "At 633 nm, by axis, ε is 2.8 + 1.6i across c and −0.80 + 1.3i along c. Depending on the polarisation, it reflects 10% across c and 36% along c, a contrast of 26 points.", "Between 0.5 and 5 eV, a small sphere of it in water absorbs with its most prominent peak at 1.62 eV, where its cross-section for each volume is 46 μm² per μm³ and ε is −3.6 + 1.6i for the polarisation that absorbs most. The sphere's plasmon needs ε₁ near −3.5 and a small ε₂.", "From 1.77 eV to 1.82 eV the crystal is hyperbolic: ε₁ is negative for one polarisation and positive for another, and in both larger in size than ε₂. The loss matters least at 1.79 eV, where ε is 2.2 + 1.9i across c and −2.0 + 1.8i along c. Its lower end is set by the positive ε₁, where ε is 2.0 + 2.0i across c. Its upper end is set by the negative ε₁, where ε is −1.7 + 1.7i along c."]}, "run_times": {"this_property": ["r²SCAN single point with independent-particle optics (15 atoms, 676 k-points, 42 empty bands): 9.3 min on 4 vCPUs (AMD EPYC)."]}}